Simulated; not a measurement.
{"material": "amorphous ErScO₃ on GaN", "family": "amorphous insulators on GaN and silicon carbide", "design": {"channel": "GaN", "host": "Sc", "guest": "Er", "share": 0.5, "nitrogen": 0}, "what": "one periodic stack of amorphous ErScO₃ and GaN(0001), with two interfaces", "formula": "Er21Ga120Sc21H18N120O72", "method": "Quenched from the melt with the learned potential PET-MAD, and partly relaxed in r²SCAN (our DFT code) with the channel's inner planes held. The barriers use this stack's line-up, HSE06 edges for the channel, and dielectric-dependent PBE0 edges for the vibrating glass. The channel is two mirrored halves, whose backs are capped with hydrogen and face each other across a gap.", "check_against_measurements": {"summary": "Barriers for holes were compared with 18 photoemission values from three groups, mostly of simple oxides on GaN. A change of insulator within one group's values was 0.63 eV off, against 1.03 eV for predicting no change, but among the metal oxides alone it was hardly better than predicting no change. Barriers for electrons failed the same check (1.6 eV off, no better than no change), and oxynitrides, the interface's own dipole and the other properties are unchecked.", "properties": {"barrier for holes": {"bar": "missed, with an error in a change of 0.63 eV, where 0.5 was allowed and predicting no change gives 1.03", "least_change_taken_as_resolved": "0.65 eV"}}, "failed": {"barrier for electrons": "an error in a change of 1.63 eV, against a bar of 0.50 and 1.60 for predicting no change"}}, "known_limit": "Against 12 measured cases on GaN and SiC, ten of this method's conduction edges were within about 0.8 eV, as often high as low. MgO's was about 3 eV too low, and that of an oxide of Al and Ti 1.5 eV too high. So a change in the barrier for electrons between insulators was no better than predicting none. Where our DFT code holds a lanthanide's 4f shell in the core, it uses pslibrary's PAW files with an added f projector. That projector was set by agreement with VASP, so a repeat in VASP isn't wholly independent.", "caveats": ["The learned potential treated Er as Y. DFT has Er with its 4f shell in the core, so the edges leave out any 4f levels.", "By our own rule, a cell is partly crystallised if its cations' strongest Bragg peak is over half a perfect crystal's. Glassy ones have 0.15 to 0.4 of it, and some lie between.", "The hybrid's gaps of these glasses can miss those of real films by about 2 eV either way. Silica's is 9.9 eV against a measured 8.9 (Afanas'ev and Stesmans, 2000), and MgO's barriers on GaN are 2.3 eV for holes and 0.1 for electrons, against a measured 1.2 and 2.8 (Supardan and colleagues, 2019)."], "quench_ps": 13.8, "partly_crystallised": false, "strongest_bragg_peak_of_the_cations": 0.258, "barriers_ev": {"electrons": 1.722, "holes": 0.792}, "r2scan_gap_at_one_k_point_ev": 2.224, "largest_force_left_ev_angstrom": 0.095, "structure_from_learned_potential": {"lattice_angstrom": [[9.567, 5.524, 0.0], [-9.567, 5.524, 0.0], [0.0, 0.0, 45.116]], "sites_fractional": [["Ga", 0.9962, 0.5008, 0.6229], ["Ga", 0.1637, 0.8335, 0.6218], ["Ga", 0.9981, 0.0018, 0.6224], ["Ga", 0.1629, 0.3324, 0.6217], ["Ga", 0.3304, 0.6683, 0.624], ["Ga", 0.329, 0.1625, 0.6187], ["Ga", 0.4974, 0.4991, 0.6136], ["Ga", 0.6629, 0.837, 0.6246], ["Ga", 0.4962, 0.0023, 0.6229], ["Ga", 0.6663, 0.3355, 0.6224], ["Ga", 0.8325, 0.6721, 0.6245], ["Ga", 0.8286, 0.167, 0.6236], ["N", 0.1642, 0.6642, 0.6081], ["N", 0.3308, 0.9961, 0.6064], ["N", 0.1633, 0.1678, 0.6067], ["N", 0.3308, 0.502, 0.6078], ["N", 0.497, 0.8341, 0.609], ["N", 0.4991, 0.3334, 0.6067], ["N", 0.6642, 0.67, 0.609], ["N", 0.8288, 0.0, 0.6087], ["N", 0.6628, 0.1673, 0.6078], ["N", 0.8315, 0.5051, 0.6086], ["N", 0.9975, 0.8351, 0.6079], ["N", 0.9959, 0.3333, 0.6085], ["Ga", 0.1662, 0.6661, 0.5649], ["Ga", 0.3334, 0.9984, 0.5638], ["Ga", 0.1655, 0.1665, 0.564], ["Ga", 0.3309, 0.5006, 0.5636], ["Ga", 0.4997, 0.8335, 0.5653], ["Ga", 0.5006, 0.3318, 0.5631], ["Ga", 0.6693, 0.6698, 0.5642], ["Ga", 0.8329, 0.0006, 0.5652], ["Ga", 0.6662, 0.1662, 0.5647], ["Ga", 0.8336, 0.5011, 0.5651], ["Ga", 0.0002, 0.8338, 0.5648], ["Ga", 0.9985, 0.3332, 0.5649], ["N", 0.0, 0.5, 0.5501], ["N", 0.1667, 0.8333, 0.5501], ["N", 0.0, 0.0, 0.5501], ["N", 0.1667, 0.3333, 0.5501], ["N", 0.3333, 0.6667, 0.5501], ["N", 0.3333, 0.1667, 0.5501], ["N", 0.5, 0.5, 0.5501], ["N", 0.6667, 0.8333, 0.5501], ["N", 0.5, 0.0, 0.5501], ["N", 0.6667, 0.3333, 0.5501], ["N", 0.8333, 0.6667, 0.5501], ["N", 0.8333, 0.1667, 0.5501], ["Ga", 0.0, 0.5, 0.5068], ["Ga", 0.1667, 0.8333, 0.5068], ["Ga", 0.0, 0.0, 0.5068], ["Ga", 0.1667, 0.3333, 0.5068], ["Ga", 0.3333, 0.6667, 0.5068], ["Ga", 0.3333, 0.1667, 0.5068], ["Ga", 0.5, 0.5, 0.5068], ["Ga", 0.6667, 0.8333, 0.5068], ["Ga", 0.5, 0.0, 0.5068], ["Ga", 0.6667, 0.3333, 0.5068], ["Ga", 0.8333, 0.6667, 0.5068], ["Ga", 0.8333, 0.1667, 0.5068], ["N", 0.1667, 0.6667, 0.4926], ["N", 0.3333, 1.0, 0.4926], ["N", 0.1667, 0.1667, 0.4926], ["N", 0.3333, 0.5, 0.4926], ["N", 0.5, 0.8333, 0.4926], ["N", 0.5, 0.3333, 0.4926], ["N", 0.6667, 0.6667, 0.4926], ["N", 0.8333, 1.0, 0.4926], ["N", 0.6667, 0.1667, 0.4926], ["N", 0.8333, 0.5, 0.4926], ["N", 0.0, 0.8333, 0.4926], ["N", 1.0, 0.3333, 0.4926], ["Ga", 0.1667, 0.6667, 0.4492], ["Ga", 0.3333, 1.0, 0.4492], ["Ga", 0.1667, 0.1667, 0.4492], ["Ga", 0.3333, 0.5, 0.4492], ["Ga", 0.5, 0.8333, 0.4492], ["Ga", 0.5, 0.3333, 0.4492], ["Ga", 0.6667, 0.6667, 0.4492], ["Ga", 0.8333, 1.0, 0.4492], ["Ga", 0.6667, 0.1667, 0.4492], ["Ga", 0.8333, 0.5, 0.4492], ["Ga", 0.0, 0.8333, 0.4492], ["Ga", 1.0, 0.3333, 0.4492], ["N", 0.0, 0.5, 0.435], ["N", 0.1667, 0.8333, 0.435], ["N", 0.0, 0.0, 0.435], ["N", 0.1667, 0.3333, 0.435], ["N", 0.3333, 0.6667, 0.435], ["N", 0.3333, 0.1667, 0.435], ["N", 0.5, 0.5, 0.435], ["N", 0.6667, 0.8333, 0.435], ["N", 0.5, 0.0, 0.435], ["N", 0.6667, 0.3333, 0.435], ["N", 0.8333, 0.6667, 0.435], ["N", 0.8333, 0.1667, 0.435], ["Ga", 0.0, 0.5, 0.3916], ["Ga", 0.1667, 0.8333, 0.3916], ["Ga", 0.0, 0.0, 0.3916], ["Ga", 0.1667, 0.3333, 0.3916], ["Ga", 0.3333, 0.6667, 0.3916], ["Ga", 0.3333, 0.1667, 0.3916], ["Ga", 0.5, 0.5, 0.3916], ["Ga", 0.6667, 0.8333, 0.3916], ["Ga", 0.5, 0.0, 0.3916], ["Ga", 0.6667, 0.3333, 0.3916], ["Ga", 0.8333, 0.6667, 0.3916], ["Ga", 0.8333, 0.1667, 0.3916], ["N", 0.1667, 0.6667, 0.3774], ["N", 0.3333, 1.0, 0.3774], ["N", 0.1667, 0.1667, 0.3774], ["N", 0.3333, 0.5, 0.3774], ["N", 0.5, 0.8333, 0.3774], ["N", 0.5, 0.3333, 0.3774], ["N", 0.6667, 0.6667, 0.3774], ["N", 0.8333, 1.0, 0.3774], ["N", 0.6667, 0.1667, 0.3774], ["N", 0.8333, 0.5, 0.3774], ["N", 0.0, 0.8333, 0.3774], ["N", 1.0, 0.3333, 0.3774], ["H", 0.3333, 1.0, 0.3548], ["H", 0.1667, 0.1667, 0.3548], ["H", 0.3333, 0.5, 0.3548], ["H", 0.5, 0.8333, 0.3548], ["H", 0.6667, 0.6667, 0.3548], ["H", 0.6667, 0.1667, 0.3548], ["H", 0.8333, 0.5, 0.3548], ["H", 0.0, 0.8333, 0.3548], ["H", 1.0, 0.3333, 0.3548], ["Ga", 0.9982, 0.4988, 0.0], ["Ga", 0.1693, 0.8356, 0.9993], ["Ga", 0.9991, 0.9937, 0.0006], ["Ga", 0.1658, 0.3294, 0.0004], ["Ga", 0.3339, 0.6655, 0.0081], ["Ga", 0.3327, 0.1676, 0.9986], ["Ga", 0.5065, 0.5018, 1.0], ["Ga", 0.6689, 0.8298, 0.0011], ["Ga", 0.4991, 0.0003, 0.9973], ["Ga", 0.6672, 0.3323, 0.9998], ["Ga", 0.8352, 0.6653, 0.0016], ["Ga", 0.8378, 0.1701, 0.0008], ["N", 0.1666, 0.6662, 0.0142], ["N", 0.336, 0.0018, 0.0133], ["N", 0.1659, 0.1644, 0.0143], ["N", 0.3347, 0.4977, 0.0141], ["N", 0.5009, 0.8349, 0.0138], ["N", 0.4999, 0.3326, 0.0139], ["N", 0.6689, 0.6658, 0.0156], ["N", 0.8342, 0.9998, 0.0142], ["N", 0.6658, 0.1636, 0.0134], ["N", 0.8328, 0.4972, 0.015], ["N", 0.0027, 0.8301, 0.0153], ["N", 0.0041, 0.3358, 0.0149], ["Ga", 0.1645, 0.6667, 0.0583], ["Ga", 0.334, 0.0007, 0.0568], ["Ga", 0.1668, 0.1658, 0.0574], ["Ga", 0.3336, 0.4976, 0.0583], ["Ga", 0.5023, 0.8363, 0.0581], ["Ga", 0.5, 0.3327, 0.0572], ["Ga", 0.6672, 0.6663, 0.0581], ["Ga", 0.8342, 0.0004, 0.0575], ["Ga", 0.6664, 0.1664, 0.057], ["Ga", 0.8328, 0.4993, 0.0578], ["Ga", 0.0003, 0.833, 0.0579], ["Ga", 0.0005, 0.3337, 0.0578], ["N", 0.0, 0.5, 0.0718], ["N", 0.1667, 0.8333, 0.0718], ["N", 0.0, 0.0, 0.0718], ["N", 0.1667, 0.3333, 0.0718], ["N", 0.3333, 0.6667, 0.0718], ["N", 0.3333, 0.1667, 0.0718], ["N", 0.5, 0.5, 0.0718], ["N", 0.6667, 0.8333, 0.0718], ["N", 0.5, 0.0, 0.0718], ["N", 0.6667, 0.3333, 0.0718], ["N", 0.8333, 0.6667, 0.0718], ["N", 0.8333, 0.1667, 0.0718], ["Ga", 0.0, 0.5, 0.1151], ["Ga", 0.1667, 0.8333, 0.1151], ["Ga", 0.0, 0.0, 0.1151], ["Ga", 0.1667, 0.3333, 0.1151], ["Ga", 0.3333, 0.6667, 0.1151], ["Ga", 0.3333, 0.1667, 0.1151], ["Ga", 0.5, 0.5, 0.1151], ["Ga", 0.6667, 0.8333, 0.1151], ["Ga", 0.5, 0.0, 0.1151], ["Ga", 0.6667, 0.3333, 0.1151], ["Ga", 0.8333, 0.6667, 0.1151], ["Ga", 0.8333, 0.1667, 0.1151], ["N", 0.1667, 0.6667, 0.1293], ["N", 0.3333, 1.0, 0.1293], ["N", 0.1667, 0.1667, 0.1293], ["N", 0.3333, 0.5, 0.1293], ["N", 0.5, 0.8333, 0.1293], ["N", 0.5, 0.3333, 0.1293], ["N", 0.6667, 0.6667, 0.1293], ["N", 0.8333, 1.0, 0.1293], ["N", 0.6667, 0.1667, 0.1293], ["N", 0.8333, 0.5, 0.1293], ["N", 0.0, 0.8333, 0.1293], ["N", 1.0, 0.3333, 0.1293], ["Ga", 0.1667, 0.6667, 0.1727], ["Ga", 0.3333, 1.0, 0.1727], ["Ga", 0.1667, 0.1667, 0.1727], ["Ga", 0.3333, 0.5, 0.1727], ["Ga", 0.5, 0.8333, 0.1727], ["Ga", 0.5, 0.3333, 0.1727], ["Ga", 0.6667, 0.6667, 0.1727], ["Ga", 0.8333, 1.0, 0.1727], ["Ga", 0.6667, 0.1667, 0.1727], ["Ga", 0.8333, 0.5, 0.1727], ["Ga", 0.0, 0.8333, 0.1727], ["Ga", 1.0, 0.3333, 0.1727], ["N", 0.0, 0.5, 0.1869], ["N", 0.1667, 0.8333, 0.1869], ["N", 0.0, 0.0, 0.1869], ["N", 0.1667, 0.3333, 0.1869], ["N", 0.3333, 0.6667, 0.1869], ["N", 0.3333, 0.1667, 0.1869], ["N", 0.5, 0.5, 0.1869], ["N", 0.6667, 0.8333, 0.1869], ["N", 0.5, 0.0, 0.1869], ["N", 0.6667, 0.3333, 0.1869], ["N", 0.8333, 0.6667, 0.1869], ["N", 0.8333, 0.1667, 0.1869], ["Ga", 0.0, 0.5, 0.2303], ["Ga", 0.1667, 0.8333, 0.2303], ["Ga", 0.0, 0.0, 0.2303], ["Ga", 0.1667, 0.3333, 0.2303], ["Ga", 0.3333, 0.6667, 0.2303], ["Ga", 0.3333, 0.1667, 0.2303], ["Ga", 0.5, 0.5, 0.2303], ["Ga", 0.6667, 0.8333, 0.2303], ["Ga", 0.5, 0.0, 0.2303], ["Ga", 0.6667, 0.3333, 0.2303], ["Ga", 0.8333, 0.6667, 0.2303], ["Ga", 0.8333, 0.1667, 0.2303], ["N", 0.1667, 0.6667, 0.2445], ["N", 0.3333, 1.0, 0.2445], ["N", 0.1667, 0.1667, 0.2445], ["N", 0.3333, 0.5, 0.2445], ["N", 0.5, 0.8333, 0.2445], ["N", 0.5, 0.3333, 0.2445], ["N", 0.6667, 0.6667, 0.2445], ["N", 0.8333, 1.0, 0.2445], ["N", 0.6667, 0.1667, 0.2445], ["N", 0.8333, 0.5, 0.2445], ["N", 0.0, 0.8333, 0.2445], ["N", 1.0, 0.3333, 0.2445], ["H", 0.3333, 1.0, 0.2671], ["H", 0.1667, 0.1667, 0.2671], ["H", 0.3333, 0.5, 0.2671], ["H", 0.5, 0.8333, 0.2671], ["H", 0.6667, 0.6667, 0.2671], ["H", 0.6667, 0.1667, 0.2671], ["H", 0.8333, 0.5, 0.2671], ["H", 0.0, 0.8333, 0.2671], ["H", 1.0, 0.3333, 0.2671], ["Sc", 0.0104, 0.8036, 0.9341], ["Sc", 0.3498, 0.4342, 0.932], ["O", 0.6636, 0.3348, 0.6626], ["O", 0.7959, 0.9956, 0.7765], ["Sc", 0.6056, 0.932, 0.8694], ["O", 0.4889, 0.9982, 0.6646], ["O", 0.6562, 0.839, 0.6664], ["O", 0.4111, 0.3351, 0.7036], ["Er", 0.7046, 0.0064, 0.9357], ["Sc", 0.3177, 0.8455, 0.6882], ["Sc", 0.7921, 0.6289, 0.8632], ["O", 0.9189, 0.5871, 0.7779], ["Sc", 0.9535, 0.1591, 0.7489], ["Er", 0.7643, 0.2934, 0.8701], ["Er", 0.4002, 0.8185, 0.8129], ["O", 0.3689, 0.1511, 0.8349], ["O", 0.5702, 0.4771, 0.7663], ["O", 0.4748, 0.7216, 0.7785], ["Sc", 0.6582, 0.02, 0.6903], ["O", 0.1904, 0.6002, 0.7967], ["O", 0.1691, 0.6739, 0.7125], ["O", 0.5001, 0.9969, 0.9554], ["O", 0.8149, 0.6438, 0.9083], ["O", 0.5084, 0.5619, 0.9037], ["Er", 0.7762, 0.6437, 0.753], ["O", 0.2072, 0.4804, 0.9058], ["O", 0.008, 0.9705, 0.9607], ["O", 0.5128, 0.522, 0.9597], ["O", 0.9827, 0.4915, 0.6645], ["O", 0.1177, 0.7431, 0.9038], ["Sc", 0.3118, 0.8473, 0.9234], ["O", 0.9075, 0.4069, 0.906], ["Er", 0.1904, 0.1776, 0.6854], ["O", 0.8185, 0.4934, 0.7181], ["O", 0.0645, 0.9634, 0.9055], ["O", 0.5509, 0.0259, 0.8384], ["O", 0.0954, 0.9283, 0.7989], ["O", 0.0122, 0.3532, 0.852], ["O", 0.8832, 0.5224, 0.8535], ["Er", 0.9027, 0.9294, 0.8108], ["O", 0.0468, 0.1547, 0.7944], ["Sc", 0.1838, 0.9652, 0.7483], ["Er", 0.9831, 0.6717, 0.6922], ["Er", 0.7454, 0.1129, 0.8069], ["O", 0.3387, 0.148, 0.7716], ["O", 0.7333, 0.8703, 0.9024], ["O", 0.6595, 0.1815, 0.7143], ["Sc", 0.6289, 0.8738, 0.7521], ["O", 0.998, 0.1725, 0.9087], ["O", 0.667, 0.3346, 0.9588], ["Sc", 0.0117, 0.3459, 0.935], ["Sc", 0.0851, 0.7264, 0.7997], ["O", 0.799, 0.0125, 0.8463], ["O", 0.7481, 0.7317, 0.7937], ["Er", 0.2872, 0.6775, 0.7513], ["O", 0.7948, 0.0145, 0.72], ["O", 0.9632, 0.3319, 0.7219], ["O", 0.677, 0.2718, 0.799], ["Er", 0.4866, 0.195, 0.6915], ["Sc", 0.9161, 0.983, 0.8798], ["Er", 0.497, 0.1809, 0.9287], ["Sc", 0.2182, 0.1551, 0.8068], ["O", 0.5, 0.7423, 0.8435], ["O", 0.3451, 0.0123, 0.9012], ["O", 0.1599, 0.8117, 0.6618], ["O", 0.6142, 0.3347, 0.8929], ["O", 0.8357, 0.6605, 0.9608], ["O", 0.0033, 0.0178, 0.6629], ["Sc", 0.1381, 0.1265, 0.9344], ["Sc", 0.6718, 0.6837, 0.9318], ["O", 0.4324, 0.7942, 0.8995], ["O", 0.8575, 0.1861, 0.9603], ["O", 0.8332, 0.7002, 0.6647], ["O", 0.125, 0.1507, 0.7331], ["O", 0.1774, 0.3416, 0.6622], ["O", 0.3282, 0.1456, 0.658], ["Er", 0.3621, 0.35, 0.7486], ["O", 0.9255, 0.8309, 0.8544], ["O", 0.544, 0.9932, 0.7814], ["O", 0.2965, 0.2727, 0.9046], ["O", 0.2439, 0.8387, 0.7715], ["Er", 0.0787, 0.5764, 0.8728], ["O", 0.6674, 0.1024, 0.8978], ["Sc", 0.4022, 0.6171, 0.878], ["O", 0.177, 0.8291, 0.9589], ["Er", 0.493, 0.651, 0.695], ["O", 0.9771, 0.8223, 0.7265], ["O", 0.9857, 0.491, 0.9595], ["O", 0.4791, 0.8306, 0.7171], ["Er", 0.1847, 0.9501, 0.8652], ["O", 0.1945, 0.7735, 0.8411], ["Er", 0.1408, 0.4712, 0.6926], ["Sc", 0.4832, 0.1313, 0.7982], ["O", 0.1695, 0.3267, 0.9587], ["O", 0.6631, 0.8198, 0.9609], ["Er", 0.53, 0.5792, 0.8048], ["O", 0.3007, 0.9971, 0.713], ["O", 0.3326, 0.6616, 0.6653], ["O", 0.6061, 0.5221, 0.8444], ["O", 0.3087, 0.4381, 0.853], ["Er", 0.8193, 0.3786, 0.7586], ["Sc", 0.8132, 0.3334, 0.689], ["Er", 0.4474, 0.3386, 0.8653], ["O", 0.3122, 0.5162, 0.7258], ["Er", 0.118, 0.3818, 0.808], ["O", 0.3281, 0.1786, 0.9578], ["Er", 0.8496, 0.8756, 0.694], ["Sc", 0.8196, 0.4849, 0.9352], ["O", 0.3092, 0.3744, 0.7957], ["Sc", 0.1368, 0.295, 0.8751], ["O", 0.8059, 0.1684, 0.664], ["O", 0.9253, 0.2881, 0.7809], ["O", 0.6665, 0.7321, 0.7258], ["O", 0.1111, 0.1181, 0.853]]}, "structure_after_r2scan": {"lattice_angstrom": [[9.567, 5.524, 0.0], [-9.567, 5.524, 0.0], [0.0, 0.0, 45.116]], "sites_fractional": [["Ga", 0.9985, 0.5013, 0.6232], ["Ga", 0.1654, 0.8333, 0.6221], ["Ga", 0.0004, 0.002, 0.623], ["Ga", 0.1651, 0.3326, 0.6222], ["Ga", 0.3327, 0.6688, 0.6241], ["Ga", 0.3305, 0.1623, 0.619], ["Ga", 0.499, 0.4993, 0.614], ["Ga", 0.6652, 0.8374, 0.6248], ["Ga", 0.4982, 0.0024, 0.623], ["Ga", 0.6678, 0.3354, 0.6226], ["Ga", 0.835, 0.6723, 0.6248], ["Ga", 0.8305, 0.1678, 0.6235], ["N", 0.1662, 0.6644, 0.6082], ["N", 0.3324, 0.996, 0.6065], ["N", 0.1649, 0.168, 0.607], ["N", 0.3322, 0.5019, 0.6079], ["N", 0.4993, 0.8344, 0.609], ["N", 0.5004, 0.3333, 0.6068], ["N", 0.6664, 0.6702, 0.6091], ["N", 0.8314, 0.0006, 0.6089], ["N", 0.6645, 0.1674, 0.6077], ["N", 0.8334, 0.5051, 0.6088], ["N", 0.9996, 0.8355, 0.608], ["N", 0.9983, 0.3339, 0.6086], ["Ga", 0.1664, 0.6662, 0.5651], ["Ga", 0.3334, 0.9981, 0.5641], ["Ga", 0.1654, 0.1664, 0.5643], ["Ga", 0.3309, 0.5005, 0.5639], ["Ga", 0.5, 0.8337, 0.5655], ["Ga", 0.5006, 0.3317, 0.5634], ["Ga", 0.6697, 0.67, 0.5644], ["Ga", 0.8333, 0.0005, 0.5654], ["Ga", 0.6662, 0.1661, 0.5649], ["Ga", 0.8339, 0.5013, 0.5653], ["Ga", 0.0004, 0.834, 0.5651], ["Ga", 0.999, 0.3333, 0.5652], ["N", 0.0, 0.5, 0.5501], ["N", 0.1667, 0.8333, 0.5501], ["N", 0.0, 0.0, 0.5501], ["N", 0.1667, 0.3333, 0.5501], ["N", 0.3333, 0.6667, 0.5501], ["N", 0.3333, 0.1667, 0.5501], ["N", 0.5, 0.5, 0.5501], ["N", 0.6667, 0.8333, 0.5501], ["N", 0.5, 0.0, 0.5501], ["N", 0.6667, 0.3333, 0.5501], ["N", 0.8333, 0.6667, 0.5501], ["N", 0.8333, 0.1667, 0.5501], ["Ga", 0.0, 0.5, 0.5068], ["Ga", 0.1667, 0.8333, 0.5068], ["Ga", 0.0, 0.0, 0.5068], ["Ga", 0.1667, 0.3333, 0.5068], ["Ga", 0.3333, 0.6667, 0.5068], ["Ga", 0.3333, 0.1667, 0.5068], ["Ga", 0.5, 0.5, 0.5068], ["Ga", 0.6667, 0.8333, 0.5068], ["Ga", 0.5, 0.0, 0.5068], ["Ga", 0.6667, 0.3333, 0.5068], ["Ga", 0.8333, 0.6667, 0.5068], ["Ga", 0.8333, 0.1667, 0.5068], ["N", 0.1667, 0.6667, 0.4926], ["N", 0.3333, 1.0, 0.4926], ["N", 0.1667, 0.1667, 0.4926], ["N", 0.3333, 0.5, 0.4926], ["N", 0.5, 0.8333, 0.4926], ["N", 0.5, 0.3333, 0.4926], ["N", 0.6667, 0.6667, 0.4926], ["N", 0.8333, 1.0, 0.4926], ["N", 0.6667, 0.1667, 0.4926], ["N", 0.8333, 0.5, 0.4926], ["N", 0.0, 0.8333, 0.4926], ["N", 1.0, 0.3333, 0.4926], ["Ga", 0.1667, 0.6667, 0.4492], ["Ga", 0.3333, 1.0, 0.4492], ["Ga", 0.1667, 0.1667, 0.4492], ["Ga", 0.3333, 0.5, 0.4492], ["Ga", 0.5, 0.8333, 0.4492], ["Ga", 0.5, 0.3333, 0.4492], ["Ga", 0.6667, 0.6667, 0.4492], ["Ga", 0.8333, 1.0, 0.4492], ["Ga", 0.6667, 0.1667, 0.4492], ["Ga", 0.8333, 0.5, 0.4492], ["Ga", 0.0, 0.8333, 0.4492], ["Ga", 1.0, 0.3333, 0.4492], ["N", 0.0, 0.5, 0.435], ["N", 0.1667, 0.8333, 0.435], ["N", 0.0, 0.0, 0.435], ["N", 0.1667, 0.3333, 0.435], ["N", 0.3333, 0.6667, 0.435], ["N", 0.3333, 0.1667, 0.435], ["N", 0.5, 0.5, 0.435], ["N", 0.6667, 0.8333, 0.435], ["N", 0.5, 0.0, 0.435], ["N", 0.6667, 0.3333, 0.435], ["N", 0.8333, 0.6667, 0.435], ["N", 0.8333, 0.1667, 0.435], ["Ga", 0.0, 0.5, 0.3916], ["Ga", 0.1667, 0.8333, 0.3916], ["Ga", 0.0, 0.0, 0.3916], ["Ga", 0.1667, 0.3333, 0.3916], ["Ga", 0.3333, 0.6667, 0.3916], ["Ga", 0.3333, 0.1667, 0.3916], ["Ga", 0.5, 0.5, 0.3916], ["Ga", 0.6667, 0.8333, 0.3916], ["Ga", 0.5, 0.0, 0.3916], ["Ga", 0.6667, 0.3333, 0.3916], ["Ga", 0.8333, 0.6667, 0.3916], ["Ga", 0.8333, 0.1667, 0.3916], ["N", 0.1667, 0.6667, 0.3774], ["N", 0.3333, 1.0, 0.3774], ["N", 0.1667, 0.1667, 0.3774], ["N", 0.3333, 0.5, 0.3774], ["N", 0.5, 0.8333, 0.3774], ["N", 0.5, 0.3333, 0.3774], ["N", 0.6667, 0.6667, 0.3774], ["N", 0.8333, 1.0, 0.3774], ["N", 0.6667, 0.1667, 0.3774], ["N", 0.8333, 0.5, 0.3774], ["N", 0.0, 0.8333, 0.3774], ["N", 1.0, 0.3333, 0.3774], ["H", 0.3333, 1.0, 0.3548], ["H", 0.1667, 0.1667, 0.3548], ["H", 0.3333, 0.5, 0.3548], ["H", 0.5, 0.8333, 0.3548], ["H", 0.6667, 0.6667, 0.3548], ["H", 0.6667, 0.1667, 0.3548], ["H", 0.8333, 0.5, 0.3548], ["H", 0.0, 0.8333, 0.3548], ["H", 1.0, 0.3333, 0.3548], ["Ga", 0.9967, 0.4985, 0.9992], ["Ga", 0.1688, 0.8355, 0.9982], ["Ga", 0.9993, 0.9945, 0.9996], ["Ga", 0.1653, 0.3303, 0.9995], ["Ga", 0.3335, 0.6664, 0.0077], ["Ga", 0.3327, 0.1685, 0.9975], ["Ga", 0.5057, 0.5031, 0.9991], ["Ga", 0.6685, 0.831, 0.0003], ["Ga", 0.4985, 0.0014, 0.9966], ["Ga", 0.6664, 0.3329, 0.999], ["Ga", 0.8348, 0.6661, 0.0007], ["Ga", 0.837, 0.1695, 0.9995], ["N", 0.1654, 0.6661, 0.0137], ["N", 0.3352, 0.0022, 0.0128], ["N", 0.1662, 0.1655, 0.0136], ["N", 0.3342, 0.4984, 0.0137], ["N", 0.5008, 0.8361, 0.0135], ["N", 0.4997, 0.3339, 0.0133], ["N", 0.6687, 0.6668, 0.015], ["N", 0.8346, 0.0004, 0.0138], ["N", 0.666, 0.1646, 0.0129], ["N", 0.832, 0.4977, 0.0145], ["N", 0.0027, 0.8308, 0.0147], ["N", 0.0028, 0.3355, 0.0141], ["Ga", 0.164, 0.6667, 0.0579], ["Ga", 0.3339, 0.0008, 0.0564], ["Ga", 0.1668, 0.166, 0.0569], ["Ga", 0.3334, 0.4975, 0.058], ["Ga", 0.5024, 0.8366, 0.0578], ["Ga", 0.4999, 0.3329, 0.0567], ["Ga", 0.6672, 0.6665, 0.0577], ["Ga", 0.8344, 0.0007, 0.0571], ["Ga", 0.6664, 0.1665, 0.0566], ["Ga", 0.8325, 0.4994, 0.0574], ["Ga", 0.0004, 0.8331, 0.0574], ["Ga", 0.0003, 0.3335, 0.0572], ["N", 0.0, 0.5, 0.0718], ["N", 0.1667, 0.8333, 0.0718], ["N", 0.0, 0.0, 0.0718], ["N", 0.1667, 0.3333, 0.0718], ["N", 0.3333, 0.6667, 0.0718], ["N", 0.3333, 0.1667, 0.0718], ["N", 0.5, 0.5, 0.0718], ["N", 0.6667, 0.8333, 0.0718], ["N", 0.5, 0.0, 0.0718], ["N", 0.6667, 0.3333, 0.0718], ["N", 0.8333, 0.6667, 0.0718], ["N", 0.8333, 0.1667, 0.0718], ["Ga", 0.0, 0.5, 0.1151], ["Ga", 0.1667, 0.8333, 0.1151], ["Ga", 0.0, 0.0, 0.1151], ["Ga", 0.1667, 0.3333, 0.1151], ["Ga", 0.3333, 0.6667, 0.1151], ["Ga", 0.3333, 0.1667, 0.1151], ["Ga", 0.5, 0.5, 0.1151], ["Ga", 0.6667, 0.8333, 0.1151], ["Ga", 0.5, 0.0, 0.1151], ["Ga", 0.6667, 0.3333, 0.1151], ["Ga", 0.8333, 0.6667, 0.1151], ["Ga", 0.8333, 0.1667, 0.1151], ["N", 0.1667, 0.6667, 0.1293], ["N", 0.3333, 1.0, 0.1293], ["N", 0.1667, 0.1667, 0.1293], ["N", 0.3333, 0.5, 0.1293], ["N", 0.5, 0.8333, 0.1293], ["N", 0.5, 0.3333, 0.1293], ["N", 0.6667, 0.6667, 0.1293], ["N", 0.8333, 1.0, 0.1293], ["N", 0.6667, 0.1667, 0.1293], ["N", 0.8333, 0.5, 0.1293], ["N", 0.0, 0.8333, 0.1293], ["N", 1.0, 0.3333, 0.1293], ["Ga", 0.1667, 0.6667, 0.1727], ["Ga", 0.3333, 1.0, 0.1727], ["Ga", 0.1667, 0.1667, 0.1727], ["Ga", 0.3333, 0.5, 0.1727], ["Ga", 0.5, 0.8333, 0.1727], ["Ga", 0.5, 0.3333, 0.1727], ["Ga", 0.6667, 0.6667, 0.1727], ["Ga", 0.8333, 1.0, 0.1727], ["Ga", 0.6667, 0.1667, 0.1727], ["Ga", 0.8333, 0.5, 0.1727], ["Ga", 0.0, 0.8333, 0.1727], ["Ga", 1.0, 0.3333, 0.1727], ["N", 0.0, 0.5, 0.1869], ["N", 0.1667, 0.8333, 0.1869], ["N", 0.0, 0.0, 0.1869], ["N", 0.1667, 0.3333, 0.1869], ["N", 0.3333, 0.6667, 0.1869], ["N", 0.3333, 0.1667, 0.1869], ["N", 0.5, 0.5, 0.1869], ["N", 0.6667, 0.8333, 0.1869], ["N", 0.5, 0.0, 0.1869], ["N", 0.6667, 0.3333, 0.1869], ["N", 0.8333, 0.6667, 0.1869], ["N", 0.8333, 0.1667, 0.1869], ["Ga", 0.0, 0.5, 0.2303], ["Ga", 0.1667, 0.8333, 0.2303], ["Ga", 0.0, 0.0, 0.2303], ["Ga", 0.1667, 0.3333, 0.2303], ["Ga", 0.3333, 0.6667, 0.2303], ["Ga", 0.3333, 0.1667, 0.2303], ["Ga", 0.5, 0.5, 0.2303], ["Ga", 0.6667, 0.8333, 0.2303], ["Ga", 0.5, 0.0, 0.2303], ["Ga", 0.6667, 0.3333, 0.2303], ["Ga", 0.8333, 0.6667, 0.2303], ["Ga", 0.8333, 0.1667, 0.2303], ["N", 0.1667, 0.6667, 0.2445], ["N", 0.3333, 1.0, 0.2445], ["N", 0.1667, 0.1667, 0.2445], ["N", 0.3333, 0.5, 0.2445], ["N", 0.5, 0.8333, 0.2445], ["N", 0.5, 0.3333, 0.2445], ["N", 0.6667, 0.6667, 0.2445], ["N", 0.8333, 1.0, 0.2445], ["N", 0.6667, 0.1667, 0.2445], ["N", 0.8333, 0.5, 0.2445], ["N", 0.0, 0.8333, 0.2445], ["N", 1.0, 0.3333, 0.2445], ["H", 0.3333, 1.0, 0.2671], ["H", 0.1667, 0.1667, 0.2671], ["H", 0.3333, 0.5, 0.2671], ["H", 0.5, 0.8333, 0.2671], ["H", 0.6667, 0.6667, 0.2671], ["H", 0.6667, 0.1667, 0.2671], ["H", 0.8333, 0.5, 0.2671], ["H", 0.0, 0.8333, 0.2671], ["H", 1.0, 0.3333, 0.2671], ["Sc", 0.0092, 0.8058, 0.9329], ["Sc", 0.3474, 0.4417, 0.9307], ["O", 0.6631, 0.3338, 0.6627], ["O", 0.8046, 0.004, 0.7762], ["Sc", 0.6071, 0.9387, 0.8682], ["O", 0.4922, 0.9985, 0.6646], ["O", 0.6614, 0.8393, 0.6664], ["O", 0.4109, 0.3253, 0.7043], ["Er", 0.6951, 0.0053, 0.9347], ["Sc", 0.3212, 0.8467, 0.6887], ["Sc", 0.7908, 0.6349, 0.8622], ["O", 0.9232, 0.5931, 0.7772], ["Sc", 0.9599, 0.164, 0.7483], ["Er", 0.7597, 0.2984, 0.8699], ["Er", 0.4057, 0.8243, 0.8113], ["O", 0.3762, 0.1628, 0.8349], ["O", 0.5746, 0.4839, 0.7654], ["O", 0.4774, 0.7243, 0.7782], ["Sc", 0.6655, 0.0247, 0.6905], ["O", 0.1944, 0.6031, 0.7955], ["O", 0.1731, 0.6734, 0.7126], ["O", 0.5002, 0.0009, 0.9545], ["O", 0.8141, 0.6489, 0.9074], ["O", 0.5084, 0.5675, 0.9024], ["Er", 0.7807, 0.6476, 0.7525], ["O", 0.2084, 0.4876, 0.9045], ["O", 0.0106, 0.9732, 0.9598], ["O", 0.5094, 0.5281, 0.959], ["O", 0.9886, 0.4948, 0.6648], ["O", 0.1171, 0.7479, 0.9017], ["Sc", 0.3094, 0.8502, 0.9217], ["O", 0.906, 0.4098, 0.9048], ["Er", 0.195, 0.1798, 0.6858], ["O", 0.8246, 0.4976, 0.7182], ["O", 0.0656, 0.9667, 0.9045], ["O", 0.5561, 0.0359, 0.8369], ["O", 0.098, 0.9322, 0.7971], ["O", 0.02, 0.3639, 0.8507], ["O", 0.8784, 0.5237, 0.8534], ["Er", 0.9084, 0.9353, 0.8099], ["O", 0.052, 0.1598, 0.795], ["Sc", 0.191, 0.9708, 0.7485], ["Er", 0.9891, 0.6749, 0.6928], ["Er", 0.7528, 0.1195, 0.8059], ["O", 0.3454, 0.1537, 0.7715], ["O", 0.7332, 0.8773, 0.9017], ["O", 0.6633, 0.1832, 0.7138], ["Sc", 0.6372, 0.8754, 0.7527], ["O", 0.0015, 0.1779, 0.9074], ["O", 0.6636, 0.3352, 0.958], ["Sc", 0.0068, 0.3439, 0.9337], ["Sc", 0.0921, 0.7324, 0.7989], ["O", 0.8016, 0.0178, 0.8449], ["O", 0.7498, 0.7405, 0.7918], ["Er", 0.2916, 0.6776, 0.7513], ["O", 0.8028, 0.0166, 0.7195], ["O", 0.9699, 0.3375, 0.7214], ["O", 0.6859, 0.2773, 0.7974], ["Er", 0.488, 0.1923, 0.6913], ["Sc", 0.9174, 0.9894, 0.8788], ["Er", 0.4973, 0.1816, 0.9278], ["Sc", 0.2247, 0.1618, 0.8063], ["O", 0.5007, 0.75, 0.8425], ["O", 0.3441, 0.0177, 0.9001], ["O", 0.1632, 0.8112, 0.6621], ["O", 0.6137, 0.3391, 0.8931], ["O", 0.8345, 0.6613, 0.96], ["O", 0.0085, 0.0189, 0.6634], ["Sc", 0.1412, 0.1301, 0.9331], ["Sc", 0.6702, 0.6886, 0.9306], ["O", 0.4367, 0.8026, 0.8989], ["O", 0.8529, 0.1804, 0.9588], ["O", 0.8414, 0.7024, 0.6649], ["O", 0.1315, 0.1551, 0.7329], ["O", 0.1818, 0.3425, 0.6627], ["O", 0.3299, 0.146, 0.6582], ["Er", 0.3683, 0.354, 0.7482], ["O", 0.9272, 0.8371, 0.853], ["O", 0.5535, 0.9974, 0.7812], ["O", 0.2977, 0.2799, 0.9039], ["O", 0.2535, 0.8428, 0.771], ["Er", 0.0733, 0.5781, 0.8715], ["O", 0.6658, 0.1086, 0.8972], ["Sc", 0.4015, 0.623, 0.8768], ["O", 0.1754, 0.8263, 0.9578], ["Er", 0.4971, 0.6611, 0.696], ["O", 0.9795, 0.8223, 0.7255], ["O", 0.9796, 0.4875, 0.9588], ["O", 0.4834, 0.8313, 0.7174], ["Er", 0.1843, 0.9537, 0.8649], ["O", 0.1955, 0.7768, 0.8403], ["Er", 0.1469, 0.4748, 0.6927], ["Sc", 0.4921, 0.1376, 0.7987], ["O", 0.1687, 0.3302, 0.9578], ["O", 0.6619, 0.8245, 0.9601], ["Er", 0.534, 0.5827, 0.8032], ["O", 0.3061, 0.9983, 0.7129], ["O", 0.3367, 0.6616, 0.6653], ["O", 0.6049, 0.5264, 0.8434], ["O", 0.3119, 0.4414, 0.8521], ["Er", 0.8312, 0.3878, 0.7588], ["Sc", 0.8166, 0.3386, 0.6893], ["Er", 0.4488, 0.3459, 0.8653], ["O", 0.3182, 0.5192, 0.7253], ["Er", 0.1236, 0.3864, 0.8074], ["O", 0.3303, 0.1783, 0.9568], ["Er", 0.8535, 0.875, 0.6939], ["Sc", 0.8152, 0.4854, 0.9342], ["O", 0.3136, 0.3819, 0.7943], ["Sc", 0.1397, 0.3008, 0.874], ["O", 0.8096, 0.1715, 0.6638], ["O", 0.9337, 0.2944, 0.7804], ["O", 0.6732, 0.735, 0.7254], ["O", 0.1155, 0.1215, 0.8527]]}, "definitions": "The barrier for holes is the channel's valence edge less the insulator's, and that for electrons is the insulator's conduction edge less the channel's. By our own rule, the glass's valence edge passes over one filled level for every 20 anions, which in oxides usually puts it 0.2 to 0.7 eV under the highest, and with nitrogen can put it further. Its conduction edge passes over up to as many empty levels that are spread over fewer than ten atoms.", "run_times": ["r²SCAN and HSE06 on the channel's crystal in our DFT code (4 atoms): 11 s on 16 vCPUs (Intel Xeon).", "melt, quench and vibrations of the glass with PET-MAD, 6 runs (100 atoms): 2,528 to 2,619 s each on 4 vCPUs (AMD EPYC).", "r²SCAN relaxation of the glass in our DFT code, 6 runs (100 atoms): 196 to 622 s each on 16 vCPUs (Intel Xeon).", "levels of the glass in our DFT code, once with HSE06 and twice with dielectric-dependent PBE0, 6 runs (100 atoms): 238 to 430 s each on 16 vCPUs (AMD EPYC, Intel Xeon).", "melt and quench of the insulator on the channel with PET-MAD, 10 runs (282 atoms): 744 to 2,513 s each on 16 vCPUs (AMD EPYC, Intel Xeon).", "r²SCAN relaxation of the stack in our DFT code, 10 runs (372 atoms): 472 to 1,473 s each on 16 vCPUs (AMD EPYC, Intel Xeon)."]}